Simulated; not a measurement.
{"formula": "BaTe", "space_group": "Pm-3m", "property": "Seebeck coefficient against doping and temperature", "of": {"carriers": "holes"}, "method": {"name": "Boltzmann equation at a constant relaxation time, on r²SCAN's bands with spin–orbit coupling and without rVV10", "program": "The DFT code and BoltzTraP2 26.3.1", "known_error": "In our only tests with gaps over 1 eV in r²SCAN, on three oxides and TiCoSb, whose gaps reach 2.2 eV, it fell short of all 14 measured coefficients, typically by a third."}, "notes": ["BoltzTraP2 interpolated the bands from 195 k-points that symmetry leaves distinct, and misses further points near the edges by about 1 meV.", "Each mass is that of one parabolic band with as many holes and the same conductivity or Seebeck coefficient.", "While one sign of carrier conducts, the coefficient depends on how the relaxation time changes with energy, and not on its length. The second set of values has scattering in proportion to the density of states, which in doped crystals missed measurements by more, nearly always falling short, and sometimes had the wrong sign.", "Doping only moves the Fermi level in the static crystal's bands, which is crude at 10²¹ per cm³. Phonon drag and polarons are left out, and whether the crystal can be so doped or so heated isn't calculated.", "The remaining notes are on the crystal's structure and ground state.", "A real form can lie above another if it is made at high pressure or temperature. DFT can also misrank two forms, as r²SCAN puts rutile above anatase, and hcp Co above bcc.", "Without spin–orbit coupling, a narrow gap in r²SCAN+rVV10 of a compound of Sb, Te, Hg or Tl can be too wide as well as too narrow."], "caution": "Some of these results are doubtful; see the notes after them.", "structure": {"cell": {"a": 4.211}, "sites": [["Ba", "1a", 0, 0, 0], ["Te", "1b", 0.5, 0.5, 0.5]], "relaxed_in": "r²SCAN+rVV10", "starting_structure": "a calculated one from the Materials Project"}, "values": {"net_doping_per_cm3": [1e+18, 1e+19, 1e+20, 1e+21], "seebeck_coefficient_microvolt_per_K": {"300 K": [485, 291, 130, 46], "600 K": [602, 405, 221, 91], "900 K": [660, 478, 287, 133]}, "seebeck_coefficient_with_scattering_by_density_of_states_microvolt_per_K": {"300 K": [419, 226, 66, 9], "600 K": [516, 320, 138, 24], "900 K": [555, 383, 193, 47]}, "conductivity_over_relaxation_time_1e18_per_ohm_m_s": {"300 K": [0.085, 0.84, 7.9, 58], "600 K": [0.074, 0.74, 7.1, 55], "900 K": [0.065, 0.63, 6.2, 50]}, "undoped_seebeck_coefficient_microvolt_per_K": {"600 K": 56, "900 K": 20}, "undoped_seebeck_coefficient_with_scattering_by_density_of_states_microvolt_per_K": {"600 K": -220, "900 K": -227}, "undoped_conductivity_over_relaxation_time_1e18_per_ohm_m_s": {"600 K": 0.00017, "900 K": 0.012}, "undoped_carriers_of_each_sign_per_cm3": {"600 K": 1200000000000000.0, "900 K": 9.3e+16}, "fermi_level_below_the_valence_band_top_eV": {"300 K": [-0.08, -0.02, 0.07, 0.26], "600 K": [-0.22, -0.1, 0.03, 0.24], "900 K": [-0.4, -0.22, -0.03, 0.21]}, "conductivity_mass_in_electron_masses": {"300 K": [0.33, 0.33, 0.36, 0.48], "600 K": [0.38, 0.38, 0.4, 0.51], "900 K": [0.44, 0.44, 0.46, 0.57]}, "seebeck_mass_in_electron_masses": {"300 K": [0.94, 0.95, 1.1, 1.5], "600 K": [1.2, 1.2, 1.2, 1.6], "900 K": [1.4, 1.4, 1.4, 1.7]}, "highest_power_factor_over_relaxation_time_1e10_W_per_m_K2_s": {"300 K": 15, "600 K": 46, "900 K": 87}, "doping_at_that_power_factor_per_cm3": {"300 K": 3e+20, "600 K": 6e+20, "900 K": 1e+21}, "seebeck_coefficient_at_that_power_factor_microvolt_per_K": {"300 K": 86, "600 K": 113, "900 K": 133}, "with_a_coefficient_of_at_least_100_microvolt_per_K": {"highest_power_factor_over_relaxation_time_1e10_W_per_m_K2_s": {"300 K": 14}, "doping_at_that_power_factor_per_cm3": {"300 K": 2e+20}, "seebeck_coefficient_at_that_power_factor_microvolt_per_K": {"300 K": 101}}, "gap_of_these_bands_eV": 1.12}, "ground_state": {"method": "r²SCAN+rVV10", "program": "dft", "energy_above_hull_meV_per_atom": 140, "magnetic_order": "none"}, "notes_on_the_results": {"notes": ["The undoped crystal's own electrons and holes change the coefficient by 10 μV/K or more up to 10¹⁸ per cm³ at 900 K, and the second set's often at heavier doping and lower temperature too. Those values hang on the gap, and on giving electrons and holes the same relaxation time. r²SCAN usually makes a gap too narrow. HSE06 gives these bands a gap of 1.42 eV.", "The bands have a gap of 1.12 eV, against a gap of 1.15 eV without spin–orbit coupling.", "Within 0.3 eV of their top, the valence bands have maxima at M (3 valleys) and at Γ (one valley, shared by 2 bands, 0.10 eV lower). Valleys with a barrier of under 15 meV between them count as one.", "The undoped values hang on the gap, and the coefficient above all on the assumption that electrons and holes have the same relaxation time. At 600 and 900 K the two sets disagree even in its sign, so the bands alone don't settle it. At 600 and 900 K they hold only for a perfect crystal, since a real one's defects can outnumber so few carriers. At 600 K the coefficient can be tens of μV/K off, since the sums count no state over 18 kT from the Fermi level. At 300 K the gap is too wide for the sums to give them.", "The highest power factor is sought among the dopings of 10¹⁷ to 10²¹ per cm³ that give the coefficient the carriers' own sign, and leave the Fermi level within 0.5 eV of the gap. At 900 K it is still rising at one of those limits. At 300 K its coefficient is under 100 μV/K in size, so the carriers' own conduction of heat would leave a poor thermoelectric.", "The remaining notes are on the crystal's structure and ground state.", "The crystal lies 140 meV per atom above another structure of this formula, a measured one (COD 9008602) in space group Fm-3m."]}, "run_times": {"this_property": ["r²SCAN single point, 2 runs (2 atoms): 5 s (128 k-points) and 6 s (500 k-points) on 4 vCPUs (AMD EPYC).", "r²SCAN single point with band energies, 2 runs (2 atoms, 128 k-points): 5 s (bands at 12 k-points) and 6 s (bands at 48 k-points) on 4 vCPUs (AMD EPYC).", "r²SCAN+SOC single point with band energies, 4 runs (2 atoms, 128 k-points): from 11 s (bands at 28 k-points) to 16 s (bands at 72 k-points) on 4 vCPUs (Intel Xeon), summing to 53 s.", "BoltzTraP2, band interpolation and Boltzmann transport (2 atoms, 5 bands, 195 irreducible k-points): 10 s on 4 vCPUs (AMD EPYC).", "BoltzTraP2, band interpolation and search for valleys (2 atoms, 5 bands, 195 irreducible k-points): 10 s on 4 vCPUs (AMD EPYC).", "Together these used 6.3 vCPU-minutes."]}}